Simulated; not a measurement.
{"formula": "Bi4Si3O12", "space_group": "I-43d", "property": "band gap under pressure", "method": {"name": "r²SCAN, from cells of slightly less and more volume with the shape and atoms relaxed, at 0 K", "program": "dft", "known_error": "In our tests of r²SCAN on nine mostly stiff crystals without moments, the gap's dE/d ln V was on average 1.0 eV from the measured one and its dE/dP 7 meV per GPa, though a soft crystal's error per GPa can be many times that."}, "notes": ["The slopes leave out spin–orbit coupling, which can change them.", "The remaining notes are on the crystal's structure and ground state.", "With spin–orbit coupling a gap in r²SCAN is usually too narrow, so it needn't be nearer the real one than the gap without."], "caution": "Some of these results are doubtful; see the notes after them.", "values": {"gap_slope_with_pressure_meV_per_GPa": 24.0, "gap_slope_with_log_volume_eV": -1.57, "least_direct_gap_slope_with_log_volume_eV": -0.83, "hydrostatic_bulk_modulus_GPa": 65.5}, "structure": {"cell": {"a": 10.311}, "sites": [["Bi", "16c", 0.0839, 0.0839, 0.0839], ["Si", "12a", 0.375, 0, 0.25], ["O", "48e", 0.038, 0.1179, 0.6903]], "relaxed_in": "r²SCAN", "starting_structure": "a measured one from the Crystallography Open Database"}, "ground_state": {"method": "r²SCAN", "program": "dft", "energy_above_hull_meV_per_atom": 0, "band_gap_eV": 4.57, "band_gap_with_spin_orbit_eV": 3.97, "magnetic_order": "none"}, "notes_on_the_results": {"notes": ["With 2% less and more volume (steps of 0.02 in ln V), and the shape and atoms relaxed, the pressure changes by +1.41 and −1.21 GPa, which is a bulk modulus of 65.5 GPa.", "The r²SCAN gap changes by +33 meV when squeezed and by −30 meV when stretched, so dE/d ln V is −1.57 eV and dE/dP is 24.0 meV per GPa.", "The least direct gap changes by +18 meV when squeezed and by −15 meV when stretched, so its dE/d ln V is −0.83 eV and its dE/dP is 12.7 meV per GPa.", "A slope of under 1 eV in the volume is within the method's error, so even its sign is unsure.", "The remaining notes are on the crystal's structure and ground state.", "The ground state's band edges weren't searched for again with spin–orbit coupling, so its gap with that may be too wide.", "Without spin–orbit coupling, a wide gap in r²SCAN of an oxide of Bi is typically within about 10% of the measured edge of absorption."]}, "run_times": {"this_property": ["r²SCAN relaxation in a fixed cell, 3 runs (38 atoms, 5×5×5 k-mesh): from 48 s to 2.4 min (both of those: 6 steps) on 16 vCPUs (AMD EPYC), summing to 4.7 min.", "r²SCAN single point with band energies, 5 runs (38 atoms, 3×3×3 k-mesh): from 10 s to 32 s (both of those: bands at 11 k-points) on 16 vCPUs (AMD EPYC), summing to 1.9 min.", "Together these used 1.8 vCPU-hours."]}}